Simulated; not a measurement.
{"formula": "RbCO2N4", "space_group": "C2/c", "property": "Bader charges", "method": {"name": "r²SCAN, with Bader's analysis of the density", "program": "our DFT code", "known_error": "In our tests on over 100 crystals, our DFT code's and VASP's mean charges of an element differed by 0.01 e in the median, and by about 0.3 e at most, in perchlorates, where our DFT code's match a calculation with all the electrons."}, "notes": ["Sites are numbered by element in the order of the structure's list, and are given only where an element's atoms differ by 0.05 e or more.", "A Bader charge is not an oxidation state: in a salt it's usually smaller, and in an alloy it also counts how the atoms share the space.", "Our own script averages the atoms' charges, and gives any maximum of the density on a bond between two like atoms of a non-metal or metalloid to those atoms.", "The remaining notes are on the crystal's structure and ground state.", "The gap in r²SCAN is typically 20 to 30% too narrow, by our tests."], "values": {"mean_charges_e": {"Rb": 0.91, "C": 1.5, "O": -0.58, "N": -0.31}, "charges_of_unlike_sites_e": {"N1": -0.67, "N2": -0.6, "N3": 0.62, "N4": -0.61}, "mean_basin_volumes_Å3": {"Rb": 27.2, "C": 5.2, "O": 15.7, "N": 12.1}}, "structure": {"cell": {"a": 9.128, "b": 11.574, "c": 9.222, "beta": 110.91}, "sites": [["Rb", "4e", 0, 0.043, 0.25], ["Rb", "4e", 0, 0.4545, 0.25], ["C", "8f", 0.0996, 0.233, 0.9559], ["O", "8f", 0.1415, 0.3823, 0.584], ["O", "8f", 0.1974, 0.2565, 0.3076], ["N", "8f", 0.0542, 0.1995, 0.5959], ["N", "8f", 0.1513, 0.3395, 0.9378], ["N", "8f", 0.1652, 0.2786, 0.624], ["N", "8f", 0.1976, 0.1437, 0.0178]], "relaxed_in": "r²SCAN", "starting_structure": "a measured one from the Crystallography Open Database"}, "ground_state": {"method": "r²SCAN", "program": "our DFT code", "energy_above_hull_meV_per_atom": 682, "magnetic_order": "none"}, "run_times": {"this_property": ["Our DFT code, r²SCAN single point with Bader charges (32 atoms, 100 k-points): 18 s on 16 vCPUs (AMD EPYC)."]}}